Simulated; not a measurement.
{"formula": "SnO", "space_group": "P4/nmm", "property": "barrier to an atom's migration", "of": {"atom": "O", "mechanism": "vacancy", "path": "the easiest"}, "method": {"name": "r²SCAN+rVV10 in a supercell, on paths from nudged elastic bands in the learned potential PET-MAD", "program": "The DFT code, with UPET 0.3.1 and ASE 3.30 for the paths"}, "notes": ["The barrier is the least energy, above the lowest form of one isolated vacancy, at which the hops that were found join into an endless path. The energy to make the vacancy, its binding to other defects, and zero-point motion are left out.", "The supercell has 64 atoms and repeats every 10.7 Å, with the crystal's lattice held. The vacancy is neutral, since the crystal comes out as a metal. If the real one has a gap, its vacancy may be charged, and have another barrier.", "The potential's own values come from structures that the learned potential PET-MAD relaxed and DFT didn't. The potential was trained on r²SCAN.", "Fixed settings of the search for hops, unless a run says otherwise: BFGS relaxes the defect's forms to 0.015 eV/Å or for 150 steps, whichever comes first. A band starts with 5 to 9 images between its ends, and has springs of 1 eV/Å² and the improved tangent. FIRE moves it to 0.3 eV/Å or for 25 steps, and then, with its top image climbing and looser limits for the others, to 0.04 eV/Å or for 80 steps. A band that passes a resting place is split there. A top image that hasn't settled is then moved on its own, by BFGS. A hop is given up if its ends relax to other places, if over 0.12 eV/Å is left on its top image, or if an atom jumps over 2.2 Å between images. In a larger cell BFGS relaxes each form and saddle to 0.01 eV/Å or for 110 steps, with a saddle kept from moving along its band. Any band still running 120 minutes into the search is stopped, and so is any relaxation at 180 minutes.", "Fixed settings of DFT's correction of a hop: it takes up to 10 quasi-Newton steps, which start from the potential's force constants and move no atom over 0.2 Å. They end once the next is predicted to change the energy by under 0.02 eV, or 0.06 after the last that is allowed, and that change is added. A saddle whose first forces reach 0.15 eV/Å (rms) is also tested by a step off it.", "The values leave out spin–orbit coupling."], "caution": "Some of these results are doubtful; see the notes after them.", "structure": {"origin_choice": 2, "cell": {"a": 3.794, "c": 4.768}, "sites": [["Sn", "2c", 0.25, 0.25, 0.2403], ["O", "2a", 0.75, 0.25, 0]], "relaxed_in": "r²SCAN+rVV10", "starting_structure": "a measured one from the Crystallography Open Database"}, "values": {"barrier_eV": 1.25, "path_crosses_the_crystal": "in the ab plane", "hops_calculated_in_DFT": [{"between": "two O sites", "length_Å": 2.68, "direction": "along ⟨110⟩", "saddle_above_the_lowest_form_eV": 1.25}], "neighbours_of_the_moving_atom": {"at_the_limiting_saddle": "2 Sn at 2.00 Å and 4 O at 2.97 Å", "nearest_other_atom_there": "Sn at 3.36 Å", "nearest_Sn_there_had_they_not_moved": "1.76 Å", "nearest_Sn_when_it_is_on_its_lattice_site": "4 at 2.22 Å"}, "by_the_learned_potential_alone": {"barrier_without_size_correction_eV": 0.39, "energies_along_the_limiting_hop_without_size_correction_eV": [0.0, 0.11, 0.3, 0.39, 0.3, 0.11, 0.0], "limiting_hop_bows_by_Å": 0.0}}, "ground_state": {"method": "r²SCAN+rVV10", "program": "dft", "energy_above_hull_meV_per_atom": 39, "magnetic_order": "none"}, "notes_on_the_results": {"notes": ["The barrier isn't corrected for the strain between the defect and its periodic copies, which is often worth 0.1 eV. The potential's correction, from a cell of 320 atoms (19.1 Å), wasn't applied, since the potential is too far from r²SCAN+rVV10 here.", "On the potential's vacancy and saddle, r²SCAN+rVV10 found forces of 0.17 eV/Å (rms). Relaxing them in r²SCAN+rVV10 moved atoms by up to 0.19 Å. That took 3 steps for the vacancy and 1 step for the saddle.", "No barrier is given for all three directions, since the search in the learned potential failed to reach the saddle of a hop that may decide the barrier, and a second search, in PET-OMat, gave no sound path either.", "To the potential this lattice is squeezed, with a mean pressure of 1.5 GPa, which can shift its own values.", "In the supercell the potential has 0.39 eV for the saddle that limits its own easiest path, and on the same structures, with no atom moved, a second potential, PET-OMat, has 0.41 eV.", "The search follows a limited number of forms and hops, and can miss a lower path. Of 5 candidate hops, 3 were followed to a saddle.", "The remaining notes are on the crystal's structure and ground state.", "Only estimates put some other structures of this formula higher, so one may still be lower. They rest partly on a stored DFT result in the DFT code's r²SCAN+rVV10, and partly on structures that a learned potential relaxed, and DFT didn't.", "The ground state's bands, in r²SCAN+rVV10, touch or overlap only slightly, and that functional can close a real gap."]}, "run_times": {"this_property": ["The learned potential PET-MAD, relaxations and nudged elastic bands for a vacancy's hops (63 atoms, at least 3 paths, minima and saddles relaxed again with 319 atoms): 13 min on 16 vCPUs (AMD EPYC).", "The learned potential PET-MAD, finite-difference Hessian to precondition DFT's steps, 2 runs (63 atoms): 32 to 36 s each on 4 vCPUs (Intel Xeon).", "r²SCAN+rVV10 single point, 6 runs (63 atoms, 75 k-points): 47 s to 2.9 min each on 16 vCPUs, summing to 13 min.", "Together these used 7.2 vCPU-hours."]}}